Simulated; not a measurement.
{"property": "binding of a point defect to a dislocation", "host": "GaAs", "host_structure": "zinc-blende", "dislocation": "Frank partial of vacancy type", "burgers_vector": "1/3⟨111⟩, 3.27 Å long", "line": "⟨110⟩", "fault_plane": "{111}", "core": "As core", "form": "a bonding that the learned potential proposed, split or spread over 10 Å", "defect": "As vacancy", "series": ["Substitutes for As, and its vacancy, at the Frank partial of vacancy type (As core) in GaAs, by defect", "As vacancy at the dislocations of GaAs, by dislocation"], "definition": "The defect's energy in the perfect crystal less that at its best place found at the core, each over the same cell without it, so that a positive value means attraction. The defect is defined by the atoms added and removed, and may take any shape. The main value has the Fermi level 58% of the way up each method's own gap, which is about as near to the middle as the clean cores stay neutral in both r²SCAN and HSE06, and on each side the charge that HSE06 makes stable there, among those found. The cores' own bands keep their filling.", "cell": "A periodic cell of 616 atoms, 16.0 Å long along the line, has two straight dislocations of opposite sign, joined by a ribbon of intrinsic stacking fault. Each lies 18 Å from the nearest other, and the cell was strained to cancel its mean stress, except along the line. The two cores are chemically unlike, and can carry opposite charges, which shifts each one's electrostatic potential. One dislocation takes the defect.", "method": "Plane-wave PAW DFT in our DFT code, at 0 K, with no vibrations or spin–orbit coupling. Every run has a cutoff of 330 eV (the middle of its fade, and below the program's default for many elements), with our DFT code's larger frozen core for As, and Gaussian smearing of 0.01 eV. r²SCAN relaxed the structures, at its own lattice. The values in HSE06 and a dielectric-dependent r²SCAN hybrid (8.6% exact exchange, which is 1/ε∞ in r²SCAN) are single points on those. Each supercell's energy follows our DFT code's search for lower electronic states, magnetic ones included. The reference is a perfect supercell of 576 atoms with the same length along the line. Forces are under 0.02 eV/Å, at the k-point (¼, ¼, ¼). Charged cells have Kumagai and Oba's correction, with r²SCAN's static permittivity (a mean of 13.7), and the two cells are aligned by the potential at the atoms farthest from the cores. A charge counts only where our own test finds its carriers bound to the defect, and not spread through the cell or along a core. A carrier that only a hybrid's own relaxation would trap is missed.", "search": "At the core the learned potential PET-MAD made 69 relaxations, from unlike sites and from random leaps. At each charge of the main search another learned potential relaxed 49 starts. In 192 more in all, a neighbour had filled the vacancy. DFT relaxed 46 structures: the lowest of those and some sites picked for their strain or bonding, and at other charges its own lowest and some with a bond opened. The perfect crystal was searched likewise, with 32 in DFT.", "known_errors": "This kind of calculation missed its small check against measurements. In Si, r²SCAN binds neutral O 44% and neutral B 90% more strongly than measured, and neutral Au 53% more weakly, though measurements average over sites. A weaker check of sites, mostly against images of nitride alloys, passed with 9 of 10: in eight cases in GaN, AlN and diamond (four from one experiment) r²SCAN puts the solute on the observed side of the core, as its size alone would, and in GaN it picks the dislocation that gathers more Al, but not the one that gathers more Mg. Binding energies in other hosts, and the charge levels, are unchecked. In 15 repeats, a cell with 1.8 times the atoms changed r²SCAN's binding by 0.025 eV (3%) on average, and by up to 0.08 eV (20%) for a charged dopant in GaAs. In 5, a longer line changed it by 0.016 eV (1%) on average. In 29 random cases, two searches from different seeds, one twice as wide and neither with exchanges of atoms, gave main values within 0.05 eV in 25. For a vacancy and an interstitial in SiC they differed by 0.6 and 0.7 eV (19 and 66%). In 6 cases the energy at some charge differed by over 0.1 eV, so the other charges and the levels are less sure. On 67 bindings in 14 semiconductors, r²SCAN in VASP differed by 0.024 eV (2%) on average, and at most by 0.18 eV (43%), for Cu in InP. That leaves out five in which VASP ended in another spin state, and those in which it gave no value. In 58 tests of r²SCAN, PBEsol and RPBE on small cells, these settings gave forces within 0.5% of those at 600 eV with the default cores.", "charge": {"at_the_core": 0, "in_the_perfect_crystal": -1}, "binding_energy_eV": {"r²SCAN": 2.95, "HSE06": 2.88, "dielectric-dependent r²SCAN hybrid": 3.07}, "by_charge": {"+3": {"r²SCAN at the core": "2 As + 3 Ga at 2.67–3.26 Å from the defect's middle, 0.0 μB, but not stable while the clean core is neutral, so the core itself may hold these carriers", "r²SCAN in the perfect crystal": "4 Ga at 2.98 Å from the defect's middle, 0.0 μB, and metastable, as freeing carriers to a band gains 0.31 eV"}, "+2": {"r²SCAN at the core": "2 As + 2 Ga at 2.41–2.98 Å from the defect's middle, 1.0 μB, but not stable while the clean core is neutral, so the core itself may hold these carriers", "r²SCAN in the perfect crystal": "4 Ga at 2.69–2.74 Å from the defect's middle, 1.0 μB, and metastable, as freeing carriers to a band gains 0.28 eV"}, "+1": {"r²SCAN at the core": "1 As + 2 Ga at 2.25–2.34 Å from the defect's middle, 0.0 μB", "r²SCAN in the perfect crystal": "2 Ga at 2.01–2.03 Å from the defect's middle, 0.0 μB", "binding_eV": {"r²SCAN": 2.91, "HSE06": 2.91}}, "0": {"r²SCAN at the core": "1 As + 2 Ga at 2.18–2.32 Å from the defect's middle, 1.0 μB", "r²SCAN in the perfect crystal": "3 Ga at 1.98–2.28 Å from the defect's middle, 1.0 μB", "binding_eV": {"r²SCAN": 3.11}}, "−1": {"r²SCAN at the core": "1 As + 2 Ga at 1.88–2.39 Å from the defect's middle, 0.0 μB", "r²SCAN in the perfect crystal": "4 Ga at 2.05–2.06 Å from the defect's middle, 0.0 μB", "binding_eV": {"r²SCAN": 2.79, "HSE06": 2.75}}, "−2": {"r²SCAN at the core": "1 Ga + 1 As at 1.66–2.44 Å from the defect's middle, 1.0 μB, but not stable while the clean core is neutral, so the core itself may hold these carriers", "r²SCAN in the perfect crystal": "3 As + 1 Ga at 2.18–2.43 Å from the defect's middle, 1.0 μB, and metastable, as freeing carriers to a band gains 0.15 eV"}, "−3": {"r²SCAN at the core": "1 Ga + 2 As at 1.74–2.70 Å from the defect's middle, 0.0 μB, but not stable while the clean core is neutral, so the core itself may hold these carriers", "r²SCAN in the perfect crystal": "3 As + 1 Ga at 2.17–2.51 Å from the defect's middle, 0.0 μB"}}, "charge_levels": {"about": "Transitions between the charges that count, in eV above the perfect crystal's valence edge, so with no shallow, hydrogen-like ones. HSE06 has only the charges that r²SCAN makes stable, or nearly so, in or near its gap, at the core or in the crystal. The core's are given only within the window in which the clean core stays neutral, as judged by the clean array's bands and by opening or forming a bond to trap two carriers, with like trials of one. Here it's narrowed by a deeper trap, which separate runs found by relaxing a guest's charged form without the guest.", "r²SCAN": {"crystal's_gap": 0.96, "in_the_perfect_crystal": {"+1/−1": 0.54, "−1/−3": 0.85}, "window": [0.5, 0.77], "at_the_core": {"0/−1": 0.71}, "binding_eV_with_the_Fermi_level_at_the_window's_ends": [2.93, 2.79]}, "HSE06": {"crystal's_gap": 1.36, "in_the_perfect_crystal": {"+3/+1": 0.07, "+1/−1": 0.76, "−1/−3": 1.17}, "window": [0.74, 1.06], "at_the_core": {"0/−1": 0.92}, "binding_eV_with_the_Fermi_level_at_the_window's_ends": [2.91, 2.75]}}, "by_place": {"about": "r²SCAN's binding at each unlike place that it relaxed, with the charge +1 there and in the perfect crystal. It leaves out 1 where the defect didn't hold that charge or the other dislocation changed, which may be lower.", "columns": ["x from the core's middle (Å)", "y", "the clean site's volume (% over the crystal's)", "nearest atoms", "binding (eV)"], "rows": [[1.1, -0.8, 0.8, "1 As + 2 Ga at 2.25–2.34 Å from the defect's middle", 2.91], [1.1, -0.9, 12.4, "2 Ga + 1 As at 2.38–2.48 Å from the defect's middle", 2.63], [1.3, -1.3, 0.8, "2 Ga at 1.89–2.15 Å from the defect's middle", 2.5], [0.1, 2.0, -2.3, "1 Ga + 1 As at 2.17–2.32 Å from the defect's middle", 2.11], [-0.3, 2.8, -2.9, "1 As + 2 Ga at 1.24–2.41 Å from the defect's middle", 2.1], [-0.7, 4.0, -2.9, "2 Ga + 2 As at 2.42–3.00 Å from the defect's middle"], [0.5, 0.8, 13.4, "2 Ga at 1.24–2.19 Å from the defect's middle", 1.94], [1.2, -1.1, 0.8, "1 As + 1 Ga at 2.25–2.74 Å from the defect's middle", 1.91], [1.1, -1.0, 12.4, "1 As at 2.14 Å from the defect's middle", 1.82], [-9.4, -9.8, 0.1, "2 Ga at 2.01–2.04 Å from the defect's middle", 0.0, "between the dislocations"]]}, "structures_in_r²SCAN": {"about": "Of the main states. Atoms are given in Å from the middle of the defect, with z along the line, and at the core y normal to {111}. The crystal's nearest neighbours are 2.45 Å apart.", "clean_core": {"period_ang": 8.02, "in_8.02_ang_of_line": {"rings_of_3_4_5_or_7_atoms": {"5": 7, "7": 7}, "atoms_without_their_four_usual_neighbours": {"As bonded to 1 As and 2 Ga": 1, "As bonded to 1 As and 3 Ga": 5, "As bonded to 3 Ga": 1}}, "shortest_and_longest_bonds_ang": {"Ga–As": [2.4, 2.64], "As–As": [2.52, 2.53]}, "least_and_greatest_bond_angle_deg": [88, 135]}, "at_the_core": {"ang_from_the_core's_middle": 1.4, "side": "the extra half-plane's (compressed)", "clean_site's_Voronoi_volume_percent_over_the_crystal's": 0.8, "clean_site's_neighbours": {"As": 1, "Ga": 3}, "electron's_potential_energy_at_the_clean_site_over_the_far_atoms'_eV": 0.08, "nearest_atoms": "1 As + 2 Ga at 2.18–2.32 Å from the defect's middle", "ang_off_its_site": 0.42, "host_atoms_that_moved_over_0.3_bonds": 3, "moment_added_to_the_cell_muB": 1.0, "atoms": ["As -0.61 1.71 -1.21", "Ga 0.49 -2.04 0.86", "Ga 2.17 -0.07 0.81", "Ga -1.80 2.24 0.91", "As 0.20 -0.07 -3.29", "As -0.58 1.58 2.92", "As 2.48 2.39 0.78", "Ga 1.38 3.15 -1.24", "As -1.99 -2.79 1.43", "As 1.08 -3.33 -1.28", "As 3.59 -0.54 -1.19", "Ga 2.60 0.24 -3.25", "As -4.05 0.98 0.74", "Ga 0.14 -2.52 -3.46", "Ga 1.30 3.13 2.78", "Ga -1.93 2.38 -3.14"]}, "in_the_perfect_crystal": {"nearest_atoms": "4 Ga at 2.05–2.06 Å from the defect's middle", "ang_off_its_site": 0.0, "host_atoms_that_moved_over_0.3_bonds": 0, "moment_added_to_the_cell_muB": 0.0, "charge_correction_eV": 0.05, "atoms": ["Ga -0.58 0.87 1.77", "Ga -1.02 0.26 -1.77", "Ga -0.21 -2.01 -0.38", "Ga 1.83 0.87 0.38", "As -1.10 2.96 -1.90", "As -3.15 0.05 1.90", "As 3.23 0.05 -1.77", "As 1.03 -3.06 1.77", "As 2.30 3.29 0.07", "As -2.33 -3.26 -0.06", "As -3.47 -0.06 -2.02", "As -1.10 3.29 2.03", "As -0.01 -0.06 -4.01", "As 0.05 0.02 4.02", "As 3.45 0.03 2.06", "As 1.12 -3.26 -2.06"]}}, "run_times": ["r²SCAN relaxation of the host alone in the dipole's cell, with a search for lower electronic states, in our DFT code (616 atoms): 56 s on one H200.", "a search of a defect's sites and shapes, with the learned potential PET-MAD, 2 runs (576 to 616 atoms): 209 to 231 s each on 16 vCPUs (Intel Xeon).", "r²SCAN relaxation of the defect in the dipole's cell, with a search for lower electronic states, in our DFT code, 46 runs (615 atoms): 56 to 215 s each on one H100.", "relaxations with a learned potential, and not DFT, 24 runs (575 to 615 atoms): 4 to 18 s each on one shared H100.", "HSE06 single point of the defect in the dipole's cell, with a search for lower electronic states, in our DFT code, 6 runs (615 atoms): 120 to 138 s each on one H100.", "HSE06 single point of the host alone in the dipole's cell, with a search for lower electronic states, in our DFT code (616 atoms): 108 s on one H200.", "r²SCAN relaxation of carriers that the clean core traps, in the dipole's cell, with a search for lower electronic states, in our DFT code, 2 runs (616 atoms): 76 to 83 s each on one H200.", "HSE06 single point of carriers that the clean core traps, in the dipole's cell, with a search for lower electronic states, in our DFT code (616 atoms): 102 s on one H200.", "r²SCAN relaxation of carriers that the clean core traps, in the dipole's cell, with a search for lower electronic states, in our DFT code, 6 runs (616 atoms): 65 to 167 s each on one H100.", "r²SCAN relaxation of the host after the guest has left, in the dipole's cell, with a search for lower electronic states, in our DFT code (616 atoms): 74 s on one H100.", "HSE06 single point of carriers that the clean core traps, in the dipole's cell, with a search for lower electronic states, in our DFT code, 2 runs (616 atoms): 119 to 142 s each on one H100.", "dielectric-dependent r²SCAN hybrid single point of the defect in the dipole's cell, with a search for lower electronic states, in our DFT code (615 atoms): 166 s on one H100.", "dielectric-dependent r²SCAN hybrid single point of the host alone in the dipole's cell, with a search for lower electronic states, in our DFT code (616 atoms): 134 s on one H200.", "r²SCAN relaxation of the host alone in the perfect supercell, with a search for lower electronic states, in our DFT code (576 atoms): 41 s on one H100.", "r²SCAN relaxation of the defect in the perfect supercell, with a search for lower electronic states, in our DFT code, 32 runs (575 atoms): 48 to 153 s each on one H100.", "HSE06 single point of the defect in the perfect supercell, with a search for lower electronic states, in our DFT code, 4 runs (575 atoms): 97 to 100 s each on one H100.", "HSE06 single point of the host alone in the perfect supercell, with a search for lower electronic states, in our DFT code (576 atoms): 87 s on one H200.", "dielectric-dependent r²SCAN hybrid single point of the defect in the perfect supercell, with a search for lower electronic states, in our DFT code (575 atoms): 121 s on one H100.", "dielectric-dependent r²SCAN hybrid single point of the host alone in the perfect supercell, with a search for lower electronic states, in our DFT code (576 atoms): 114 s on one H200."]}